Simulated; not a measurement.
{"what": "the O 1s XPS line, atom by atom", "series": ["the O 1s line in this stack, by the atom's bonds and depth, with typical atoms of the commonest and the most unlike bondings", "the core lines of SiO₂ on Si(110) and of stacks of the same bonding, by the channel's share of Ge"], "stack": "SiO₂ on Si(110)", "model": "The clean cell has 231 atoms and is 10.9 × 11.5 Å in the plane. It repeats 19 Å of Si and 12 Å of amorphous SiO₂, with no vacuum. In the plane the Si has r²SCAN's lattice constant (a = 5.444 Å). The film is one small, fully bonded network of about 2.3 g/cm³, which stands in for the glass. The channel's atoms with one, two and three bonds to O number 10, 1 and 0 at interface 1, and 10, 0 and 0 at interface 2. The cell is one of 48 networks that were annealed by switching bonds under a model of springs, with six H atoms on chosen sorts of site. The learned potential PET-MAD relaxed the lowest, and r²SCAN chose among eight for a low energy, a clean gap, a small field in the channel and a usual density. The cell was aged until 47 anneals and pushes with PET-MAD proposed nothing that r²SCAN put 0.01 eV lower. r²SCAN then relaxed its atoms and its period. A real interface has many local structures, and this is only one.", "method": "XPS binding energies by ΔSCF in VASP 6.6.1, with plane waves to 420 eV and PAW potentials, in the screened hybrid HSE06, the meta-GGA r²SCAN and the GGA PBEsol, each self-consistent. A binding energy is the total energy with one core electron taken from one atom, less the ground state's, with the atoms held. The valence electrons relax about the hole. The hole is spherical and has no spin, and the other core electrons are frozen, so there are no multiplets, spin–orbit splittings, satellites or widths. The structures were relaxed beforehand in our DFT code's HSE06. The runs have the one k-point (¼, ¼, ¼). The electron leaves the cell, and the hole's periodic images are removed by this study's own solution of Komsa and Pasquarello's model, with the layers' calculated optical permittivities. That leaves a lone hole at its nearest interface, with the thick layer on each side going on for ever, and with any layer of under 8.5 Å between them as it is. No layer has free carriers. The PAW files are H, O and Si_GW. VASP's warning from BRMIX comes once, as a charged cell's run starts from neutral atoms' densities, and is harmless there. Where mixing didn't settle, a run went on by direct minimisation, and any error from FEXCP is that first try's.", "known_errors": "Against measurements, this study's HSE06 values (r²SCAN's at metals) were off on average by 0.32 eV (28.4%) in 55 shifts of atoms at interfaces or defects (with the right sign in 50 of the 51 of 0.3 eV or more), 0.33 eV (12.1%) in 16 shifts between layers (with the right sign in 16 of the 16 of 0.3 eV or more) and 0.42 eV (42% of a typical shift of 1 eV) in 38 lines counted from another element's or from a metal's Fermi level. Our marks are 25% with nine right signs in ten for each of the first two groups, and 0.5 eV for the third. By those, the first misses. Without GeO₂'s values, whose miss led us to change Ge's PAW file, the first group was 0.29 eV (26.6%) off, and the first misses. 49 more measured values have no calculated one. A measured peak's assignment to a bonding is itself often inferred, and some were measured on another shell, as Ga's and Ge's 3d. Of the shifts in the first two groups, O's 12 were 0.50 eV (32.1%) off. As a test of the frozen core, HSE06's shifts between gas molecules were set against all-electron ΔSCF in PySCF: O 1s was, on average over 15 shifts, 0.02 eV (1%) off. In r²SCAN, a cell of twice the area moved six shifts in three clean stacks by up to 0.04 eV (4% of a shift of 1 eV), and a 4 × 4 mesh of k-points by up to 0.01. A shift between two layers includes this model's interface dipole. Its error can only be judged from the band offsets, which have the functional's own error too. In our DFT code's HSE06 its barrier for holes from Si into amorphous SiO₂, as a mean over its interfaces, is 0.91 eV (20%) under the median of 4 laboratories' measurements.", "conventions": "A shift is positive where the binding energy is higher, and counts from a layer's mean line in the clean stack: O 1s from that of the amorphous SiO₂. A mean line is that of the layer's regular inner atoms, with their mean initial state and the mean screening of up to three of them. A shift's initial-state part is that of the core's Kohn–Sham level in the ground state, and its final-state part is the rest, which comes from how the hole is screened. Each binding energy is calculated as a difference from the same line in a gas, and put on an absolute scale by the measured O 1s at 539.9 eV in H₂O (as given in Huang, J. Chem. Theory Comput., 20, 7990, 2024). A shift uses no measured value. The valence edge of Si is its bulk's, at the layer's middle in the clean stack, in each functional's own bands, and a crystal's includes spin–orbit coupling. Its distance from this cell's last filled level is our DFT code's, with r²SCAN's for PBEsol. A measurement from the Fermi level is higher by that level's height over the edge. An IAO charge is an atom's charge in our DFT code's intrinsic atomic orbitals, in HSE06, without the hole. Atoms keep their numbers in the clean stack. A depth counts from the plane that divides two layers, which an interface's own atoms can lie on either side of. Both interfaces are Si(110) under SiO₂.", "mean_lines": [{"line": "O 1s", "layer": "amorphous SiO₂", "inner_atoms": 34, "of_which_a_hole_counts_in_the_mean": 3, "shift_eV": "the zero", "O 1s binding energy from the valence edge of Si, eV": {"HSE06": 532.06, "r²SCAN": 532.38, "PBEsol": 532.55}, "standard_deviation_of_their_initial_state_shifts_in_PBEsol_eV": 0.11, "slope_of_the_layer's_initial_state_shifts_along_z_in_PBEsol_eV_per_nm": 0.04, "part of the line that is screening by the other layers, in the continuum model, eV": -0.22}], "atoms_with_a_hole": [{"atom": "O226", "place": "0.4 Å into the amorphous SiO₂ from interface 1", "bonds_angstrom": {"Si157": 1.607, "Si114": 1.642}, "bond_angles_degrees": [153], "iao_charge": -0.91, "O 1s shift, eV": {"HSE06": -0.95, "r²SCAN": -0.96, "PBEsol": -0.96}, "parts_of_PBEsol's_shift_eV": {"initial_state": 0.02, "final_state": -0.98}}, {"atom": "O165", "place": "5.1 Å into the amorphous SiO₂ from interface 1", "bonds_angstrom": {"Si131": 1.622, "Si150": 1.625}, "bond_angles_degrees": [121], "iao_charge": -0.93, "O 1s shift, eV": {"HSE06": -0.06, "r²SCAN": -0.07, "PBEsol": -0.08}, "parts_of_PBEsol's_shift_eV": {"initial_state": -0.08, "final_state": 0.0}}, {"atom": "O128", "place": "5.7 Å into the amorphous SiO₂ from interface 1", "bonds_angstrom": {"H129": 0.956, "Si140": 1.614}, "bond_angles_degrees": [123], "iao_charge": -0.86, "O 1s shift, eV": {"HSE06": 0.31, "r²SCAN": 0.31, "PBEsol": 0.25}, "parts_of_PBEsol's_shift_eV": {"initial_state": -0.27, "final_state": 0.52}}, {"atom": "O206", "place": "5.9 Å into the amorphous SiO₂ from interface 1", "bonds_angstrom": {"Si158": 1.623, "Si141": 1.627}, "bond_angles_degrees": [131], "iao_charge": -0.92, "O 1s shift, eV": {"HSE06": 0.09, "r²SCAN": 0.07, "PBEsol": 0.07}, "parts_of_PBEsol's_shift_eV": {"initial_state": 0.05, "final_state": 0.02}}, {"atom": "O201", "place": "5.5 Å into the amorphous SiO₂ from interface 2", "bonds_angstrom": {"Si149": 1.618, "Si138": 1.628}, "bond_angles_degrees": [146], "iao_charge": -0.91, "O 1s shift, eV": {"HSE06": 0.14, "r²SCAN": 0.14, "PBEsol": 0.14}, "parts_of_PBEsol's_shift_eV": {"initial_state": 0.16, "final_state": -0.02}}], "agreement_of_the_functionals_on_those_shifts": {"margin": 0.1, "all methods": {"on_each_atom's_sign": {"agree": 3, "disagree": 0, "too_close_to_tell": 2}, "on_each_pair's_order": {"agree": 9, "disagree": 0, "too_close_to_tell": 1}}, "r²SCAN against HSE06": {"on_each_atom's_sign": {"agree": 3, "disagree": 0, "too_close_to_tell": 2}, "on_each_pair's_order": {"agree": 9, "disagree": 0, "too_close_to_tell": 1}, "mean_difference": -0.008, "mean_absolute_difference_as_percent_of_the_mean_size": 2.6, "mean_absolute_difference_in_changes_between_atoms_as_percent_of_their_mean_size": 1.8}, "PBEsol against HSE06": {"on_each_atom's_sign": {"agree": 3, "disagree": 0, "too_close_to_tell": 2}, "on_each_pair's_order": {"agree": 9, "disagree": 0, "too_close_to_tell": 1}, "mean_difference": -0.022, "mean_absolute_difference_as_percent_of_the_mean_size": 7.1, "mean_absolute_difference_in_changes_between_atoms_as_percent_of_their_mean_size": 4.8}}, "PBEsol's initial-state shifts of all the O atoms, with no hole": [{"layer": "amorphous SiO₂", "bonded_to": "one H and one Si", "atoms": 1, "mean_eV": -0.27}, {"layer": "amorphous SiO₂", "bonded_to": "two Si", "atoms": 72, "mean_eV": 0.01, "range_eV": [-0.23, 0.21]}], "median minutes for one hole on 32 CPUs, with each functional starting from the last one's orbitals": {"PBEsol": 3.0, "r²SCAN": 4.2, "HSE06": 13.1}, "run_times": ["single points of the ground state in VASP, in PBEsol, then r²SCAN, then HSE06 (231 atoms): 1,434 s on 32 vCPUs (AMD EPYC).", "single points with a core hole in VASP, in PBEsol, then r²SCAN, then HSE06, 5 runs (231 atoms): 837 to 1,682 s each on 32 vCPUs (AMD EPYC, Intel Xeon)."]}